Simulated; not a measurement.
{"formula": "InVO4", "space_group": "Cmcm", "property": "a calculation that gave no result", "of": {"calculation": "a search for hops in a learned potential", "settings": {"ion": "In", "by": "interstitial"}}, "method": {"name": "a search for hops in a learned potential, for the crystal as relaxed in r²SCAN", "program": "UPET 0.3.1, and the DFT code"}, "notes": ["The remaining notes are on the crystal's structure and ground state.", "In our tests on thirteen oxides of pentavalent V, the gap in r²SCAN was from 13% narrower than the measured one to 30% wider, and more often wider."], "caution": "Some of these results are doubtful; see the notes after them.", "structure": {"cell": {"a": 5.745, "b": 8.523, "c": 6.645}, "sites": [["In", "4a", 0, 0, 0], ["V", "4c", 0, 0.3599, 0.25], ["O", "8f", 0, 0.248, 0.0458], ["O", "8g", 0.2431, 0.9752, 0.25]], "relaxed_in": "r²SCAN", "starting_structure": "a measured one from the Crystallography Open Database"}, "ground_state": {"method": "r²SCAN", "program": "dft", "energy_above_hull_meV_per_atom": 0, "magnetic_order": "none"}, "notes_on_the_results": {"notes": ["No barrier is given for interstitial In, since the search in the learned potential failed to reach the saddle of a hop that may decide the barrier, and a second search, in PET-OMat, gave no sound path either. So DFT had no sound path to calculate. The search ran in the learned potential PET-MAD, in a supercell of 48 atoms that repeats every 8.8 Å, with the crystal's lattice held. The interstitial and its saddles were then relaxed again in a cell of 288 atoms (16.8 Å), whose energies are given. The potential has no notion of charge. The interstitial can rest in several forms. Form A is at (0.50, 0.19, 0.25), with 6 O at 2.46 to 2.88 Å and 5 V at 3.10 to 3.53 Å. Form B, which is 0.32 eV higher, is a pair of In atoms 2.60 Å apart that share one In site. Energies are counted from the interstitial's lowest form. The interstitial's lowest hops are one from form A to form B, in which 2 atoms move together, by 2.65 and 1.30 Å, with its saddle at 1.13 eV in the smaller cell; one from form B to form B, in which 3 atoms move together, by 2.68, 1.30 and 1.30 Å, at 1.16 eV in the smaller cell; one from form B to form B, in which the interstitial only turns in place, 2 atoms moving by 1.82 and 1.81 Å, at 1.57 eV in the smaller cell. A saddle that is given only for the smaller cell couldn't be followed into the larger. Of 8 candidate hops, 4 were followed to a saddle, and 1 of those proved to be several hops in a row. As the potential relaxes them, without DFT, the hops that it followed to a saddle cross the crystal along c at 1.13 eV, which is at best an upper limit. That figure doesn't count as a value. Halfway along, and roughly relaxed by the potential in the smaller cell, one hop whose saddle wasn't reached lies at 0.41 eV. The search broke down there, so that is no result. Its band had its highest image at 8.81 eV when given up, which is no result either. The search was then repeated with PET-OMat as the potential. As the potential relaxes them, without DFT, the hops that it followed to a saddle cross the crystal along c at 1.80 eV, which is at best an upper limit. That figure doesn't count as a value. Halfway along, and roughly relaxed by the potential in the smaller cell, one hop whose saddle wasn't reached lies at 0.24 eV. The search broke down there, so that is no result. Its band had its highest image at 6.02 eV when given up, which is no result either. Every barrier, place, length and energy here, but the perfect crystal's, comes from structures that the learned potential relaxed and DFT didn't. Fixed settings of the search for hops, unless a run says otherwise: BFGS relaxes the defect's forms to 0.015 eV/Å or for 150 steps, whichever comes first. A band starts with 5 to 9 images between its ends, and has springs of 1 eV/Å² and the improved tangent. FIRE moves it to 0.3 eV/Å or for 25 steps, and then, with its top image climbing and looser limits for the others, to 0.04 eV/Å or for 80 steps. A band that passes a resting place is split there. A top image that hasn't settled is then moved on its own, by BFGS. A hop is given up if its ends relax to other places, if over 0.12 eV/Å is left on its top image, or if an atom jumps over 2.2 Å between images. In a larger cell BFGS relaxes each form and saddle to 0.01 eV/Å or for 110 steps, with a saddle kept from moving along its band. Any band still running 120 minutes into the search is stopped, and so is any relaxation at 180 minutes. Within one search, any second potential only recalculates the energies, with no atom moved, and its figures aren't given here.", "In hindsight, the atoms don't move in step in the hop whose moves are 2.68, 1.30 and 1.30 Å, though they're said to move together. At the top of its path, at least one of them has under a third of the fastest one's pace, for the length of its move."]}, "run_times": {"this_calculation": ["The learned potential PET-MAD, relaxations and nudged elastic bands for an interstitial's hops (49 atoms, at least 4 paths, minima and saddles relaxed again with 289 atoms): 19 min on 16 vCPUs (Intel Xeon).", "The learned potential PET-OMat, relaxations and nudged elastic bands for an interstitial's hops (49 atoms, at least 5 paths, minima and saddles relaxed again with 289 atoms): 16 min on 16 vCPUs (Intel Xeon).", "Together these used 9.1 vCPU-hours."]}}